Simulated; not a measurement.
{"property": "how strain changes a hop's barrier", "host": "zinc-blende BN", "formula": "BN", "defect": "an interstitial Zn", "symbol": "Zn_i", "method": "Plane-wave PAW DFT, in a supercell of 256 sites with one k-point away from Γ, Gaussian smearing of 0.01 eV and no symmetry, at 0 K and without vibrations, dispersion or spin–orbit coupling. The starts are the lowest form and the highest saddle of the lowest path for long-range travel that a search with elastic bands had found in r²SCAN, without strain and with an older build. r²SCAN relaxed the atoms to 0.005 eV/Å without strain, and to 0.01 at each strain of the series. The saddle, to twice those forces, came from a minimum-mode search that tested its curvature and order once but not its ends, and was mostly followed by relaxations across that mode and our own Newton steps along it. HSE06, PBEsol and DD-r²SCAN each moved the atoms again, without strain. Each method has its own lattice and elastic constants, and its cutoff's middle is 570 eV in r²SCAN, 510 eV in HSE06, 510 eV in PBEsol and 570 eV in DD-r²SCAN. DD-r²SCAN is a dielectric-dependent global hybrid on r²SCAN, whose 22.4% of exact exchange is the inverse of r²SCAN's optical permittivity. Each relaxed cell was searched for lower electronic states. A strained one starts from the unstrained structure and magnetic order, so another form may come lower under strain. Dipoles come from the stress less the perfect supercell's, averaged over the defect's own symmetry.", "known_error": "This kind missed its check against measurements. The main methods missed five measured migration volumes, all small, by 93% of their mean size on average. Only one was in a host with a gap, germanium, where r²SCAN has the right sign but over twice the size. No saddle's anisotropy was checked. A migration volume can depend on the supercell's size, mostly in oxides and Ge. In r²SCAN a larger supercell changed 13 of 77 migration volumes by over 10% and 0.5 Å³, with a median of 19% among those. Ten of them were among the 32 in oxides, and two among the five in Ge.", "definitions": "Strain and stress are positive in tension. The conventional cell's a lies along x and its b in the plane of x and y, and tensors are listed as xx, yy, zz, yz, xz and xy. The elastic dipole is minus the formation energy's slope in the strain, with the atoms' chemical potentials fixed. The relaxation volume is that energy's slope in the pressure, where 1 Å³ is 6.24 meV/GPa. It's the crystal's change of volume at a fixed number of sites. An atom's listed neighbours are only its nearest, and may leave out bonds that are over about a tenth longer. The barrier is the saddle's energy over the lowest form's, which needn't lie beside it, and leaves out the defect's formation. The migration dipole is the saddle's less the mean over the lowest form's orientations, and a positive migration volume means that pressure raises the barrier. Under biaxial strain the crystal is a film on the named plane with a free face, and under uniaxial stress a bar along the named direction with free sides, both by linear elasticity. Slopes are for the printed orientation under each equivalent plane or direction. The series takes at each sign the one that lowers the energy most, as if the defect could turn, and does so for the form and the saddle separately, so it gives the easiest copy of this hop, which needn't be enough for long-range travel. The barrier's slopes hold only while a strain splits the lowest form's orientations by less than kT.", "notes": ["In its lowest form the added Zn has taken a site of B, and the lattice nearby has made room for the B that it ousted.", "This charge needn't be the stable one at a given Fermi level.", "PBEsol has no value for the saddle, since an atom moved 0.43 Å from r²SCAN's structure.", "In r²SCAN the search for lower electronic states lowered the saddle by 0.47 eV, and the values are for that lower state.", "At a biaxial strain of -2% in r²SCAN, the saddle may have changed its form, as an atom moved 0.29 Å and its energy is 35 meV lower than the stresses account for."], "host_crystal": {"space_group": "F-43m", "a_b_c_Å": {"r²SCAN": [3.61, 3.61, 3.61], "HSE06": [3.596, 3.596, 3.596], "PBEsol": [3.606, 3.606, 3.606], "DD-r²SCAN": [3.592, 3.592, 3.592]}, "volume_per_atom_Å3": {"r²SCAN": 5.88, "HSE06": 5.81, "PBEsol": 5.86, "DD-r²SCAN": 5.79}, "bulk_modulus_GPa": {"r²SCAN": 390, "HSE06": 404, "PBEsol": 386, "DD-r²SCAN": 411}, "elastic_constants_in_r²SCAN_GPa": {"C11": 823, "C12": 174, "C44": 467}, "band_gap_eV": {"r²SCAN": 5.0, "HSE06": 5.8, "PBEsol": 4.29, "DD-r²SCAN": 6.7}, "gap_under_pressure_meV_per_GPa": {"r²SCAN": 3.3, "HSE06": 3.3, "PBEsol": 2.7, "DD-r²SCAN": 3.8}}, "lowest_form": {"charge": 0, "net_spin_μB": 0, "structure_in_r²SCAN": {"point_group_within_0.04_Å": "m", "in_words": "One Zn has 4 N at 1.83 to 1.84 Å, and lies on a site of B, which in the perfect crystal has 4 neighbours at a mean 1.56 Å. One B lies between the sites, with 2 N at 1.38 to 1.40 Å and 1 B at 1.44 Å. One B has 2 N at 1.44 Å and 1 B at 1.44 Å, and lies 0.69 Å from a site of B, which in the perfect crystal has 4 neighbours at a mean 1.56 Å. The host's other largest moves are N by 0.41 Å and N by 0.34 Å.", "nearest_atoms_Å": ["B -0.67 0.67 0.71", "B -0.51 0.51 -0.71", "Zn 1.18 -1.18 -0.01", "N -1.59 1.59 1.16", "N 0.24 -0.24 1.27", "N 0.45 1.48 -1.14", "N -1.48 -0.45 -1.14", "N 0.20 -2.29 -1.08", "N 2.29 -0.20 -1.08", "N 2.27 -2.27 1.02"]}, "elastic_dipole_eV": {"r²SCAN": [41.3, 41.3, 69.9, 6.6, -6.6, 1.6], "HSE06": [42.5, 42.5, 70.4, 7.0, -7.0, 1.3], "PBEsol": [40.0, 40.0, 66.1, 7.1, -7.1, 1.8], "DD-r²SCAN": [43.1, 43.1, 72.0, 6.9, -6.9, 1.3]}, "relaxation_volume_Å3": {"r²SCAN": 20.9, "HSE06": 20.5, "PBEsol": 20.2, "DD-r²SCAN": 20.6}}, "saddle": {"charge": 0, "net_spin_μB": 0, "structure_in_r²SCAN": {"point_group_within_0.04_Å": "1", "in_words": "One Zn lies between the sites, with 4 N at 1.77 to 2.06 Å and 4 B at 1.90 to 2.10 Å. One B lies between the sites, with 2 N at 1.38 to 1.47 Å, 1 B at 1.74 Å and 1 Zn at 1.90 Å. A site of B, which in the perfect crystal has 4 neighbours at a mean 1.56 Å, is empty, with 4 N at 1.66 to 1.85 Å from its middle. The host's other largest moves are N by 0.49 Å and B by 0.45 Å. The largest moments, in μB, are -0.35 on B, 0.25 on B, 0.17 on N and 0.10 on B.", "nearest_atoms_Å": ["B -0.65 -0.65 -0.09", "Zn 0.55 0.75 0.35", "N -0.83 -1.01 -1.41", "N -1.21 0.56 0.51", "N 1.01 -1.11 0.72", "B -1.78 -1.98 -0.11", "N 1.17 0.97 -1.33", "B 0.34 1.99 1.82", "B 2.06 1.81 -0.37", "N 1.09 2.72 0.65", "B 1.97 -0.14 1.61"]}, "Bader_charges_and_volumes_in_r²SCAN": "Zn +1.10 e and 6.4 Å³; B +1.75 e and 2.5 Å³", "elastic_dipole_eV": {"r²SCAN": [50.2, 41.5, 47.4, -7.1, -2.6, 18.2], "HSE06": [49.9, 42.3, 49.6, -8.4, -4.8, 18.9], "DD-r²SCAN": [51.2, 42.9, 50.2, -8.4, -4.0, 18.7]}, "relaxation_volume_Å3": {"r²SCAN": 19.0, "HSE06": 18.7, "DD-r²SCAN": 18.8}}, "hop": {"largest_moves_between_its_ends": "Zn by (-0.1, -1.8, -1.8) Å, B by (-1.7, -1.7, 0.7) Å and B by (0.0, -1.0, -1.7) Å", "barrier_eV": {"r²SCAN": 3.98, "HSE06": 4.12, "DD-r²SCAN": 4.14}, "migration_dipole_eV": {"r²SCAN": [-0.7, -9.3, -3.4, -7.1, -2.6, 18.2], "HSE06": [-1.9, -9.5, -2.2, -8.4, -4.8, 18.9], "DD-r²SCAN": [-1.5, -9.8, -2.4, -8.4, -4.0, 18.7]}, "migration_volume_Å3": {"r²SCAN": -1.8, "HSE06": -1.8, "DD-r²SCAN": -1.8}, "slopes_of_the_barrier": {"meV_per_%_of_biaxial_strain": {"(0 0 1)": {"r²SCAN": 85, "HSE06": 104, "DD-r²SCAN": 103}, "(0 1 0)": {"r²SCAN": 1, "HSE06": -1, "DD-r²SCAN": -2}, "(1 0 0)": {"r²SCAN": 124, "HSE06": 108, "DD-r²SCAN": 116}}, "meV_per_%_of_strain_under_uniaxial_stress": {"[1 1 0]": {"r²SCAN": -138, "HSE06": -135, "DD-r²SCAN": -134}, "[1 -1 0]": {"r²SCAN": 224, "HSE06": 240, "DD-r²SCAN": 237}, "[1 0 -1]": {"r²SCAN": -25, "HSE06": -48, "DD-r²SCAN": -41}, "[0 1 1]": {"r²SCAN": 133, "HSE06": 138, "DD-r²SCAN": 141}, "[0 1 -1]": {"r²SCAN": -8, "HSE06": -28, "DD-r²SCAN": -24}, "[1 0 1]": {"r²SCAN": 26, "HSE06": 48, "DD-r²SCAN": 38}}}, "classical_rates_with_an_assumed_prefactor_of_1e13_per_s": {"at_400_°C": {"log10_of_hops_per_s": {"r²SCAN": -16.8, "HSE06": -17.9, "DD-r²SCAN": -18.0}, "factor_at_1_GPa_of_pressure": {"r²SCAN": 1.2, "HSE06": 1.2, "DD-r²SCAN": 1.2}, "range_of_the_methods_in_decades": 1.2}}}, "agreement_of_the_methods": "Each of the defect's volumes and slopes has 3 to 4 methods. Of the 11 that aren't close to zero, they agree on every sign, and their range is a median 7% of the largest size.", "series_in_r²SCAN": {"hydrostatic_pressure": {"volume_change_%": [-1.5, 0.0, 1.5], "pressure_GPa": [6.04, 0.0, -5.69], "lowest_form": {"change_in_formation_energy_meV": [772, 0, -753], "mean_distance_from_Zn_to_its_4_nearest_N_Å": [1.826, 1.835, 1.845]}, "saddle": {"change_in_formation_energy_meV": [707, 0, -684], "mean_distance_from_Zn_to_its_3_nearest_N_Å": [1.83, 1.842, 1.852]}, "barrier_eV": [3.913, 3.977, 4.046]}, "biaxial_strain_on_(0 0 1)_unless_another_is_named": {"strain_%": [-2.0, -1.0, 0.0, 1.0, 2.0], "stress_GPa": [-19.91, -9.59, 0.0, 8.9, 17.17], "volume_change_per_unit_strain": 1.58, "lowest_form": {"plane": ["(0 0 1)", "(0 0 1)", null, "(0 1 0)", "(0 1 0)"], "change_in_formation_energy_meV": [1062, 531, 0, -934, -1864], "mean_distance_from_Zn_to_its_4_nearest_N_Å": [1.817, 1.826, 1.835, 1.845, 1.856]}, "saddle": {"plane": ["(1 0 0)", "(1 0 0)", null, "(0 1 0)", "(0 1 0)"], "change_in_formation_energy_meV": [1270, 653, 0, -780, -1521], "mean_distance_from_Zn_to_its_3_nearest_N_Å": [1.797, 1.827, 1.842, 1.855, 1.872]}, "barrier_eV": [4.185, 4.099, 3.977, 4.131, 4.32]}, "uniaxial_stress_along_[1 1 0]_unless_another_is_named": {"strain_%": [-1.0, 0.0, 1.0], "stress_GPa": [-9.6, 0.0, 8.99], "volume_change_per_unit_strain": 0.79, "lowest_form": {"direction": ["[1 -1 0]", null, "[1 0 -1]"], "change_in_formation_energy_meV": [250, 0, -548], "mean_distance_from_Zn_to_its_4_nearest_N_Å": [1.831, 1.835, 1.841]}, "saddle": {"direction": ["[1 -1 0]", null, "[1 1 0]"], "change_in_formation_energy_meV": [168, 0, -544], "mean_distance_from_Zn_to_its_3_nearest_N_Å": [1.837, 1.842, 1.839]}, "barrier_eV": [3.896, 3.977, 3.981]}}, "run_times": ["r²SCAN relaxation and search for lower states of the perfect supercell, in the DFT code (256 atoms): 100 s on 8 vCPUs (AMD EPYC).", "r²SCAN relaxation and search for lower states, in the DFT code (257 atoms): 178 s on 8 vCPUs (AMD EPYC 9755).", "r²SCAN relaxations and searches for lower states under strain of the perfect supercell, in the DFT code, 7 runs (256 atoms): 153 to 431 s each on 8 vCPUs (AMD EPYC).", "r²SCAN relaxations and searches for lower states under strain, in the DFT code (257 atoms): 1,143 s on 8 vCPUs (AMD EPYC 9755).", "r²SCAN saddle search and search for lower states, in the DFT code (257 atoms): 3,557 s on 8 vCPUs (AMD EPYC 9755).", "r²SCAN saddle searches and searches for lower states under strain, in the DFT code (257 atoms): 7,452 s on 8 vCPUs (AMD EPYC 9755).", "HSE06 relaxation and search for lower states of the perfect supercell, in the DFT code (256 atoms): 29 s on one H200.", "HSE06 relaxation and search for lower states, in the DFT code (257 atoms): 31 s on one H100.", "HSE06 saddle search and search for lower states, in the DFT code (257 atoms): 55 s on one H100.", "PBEsol relaxation and search for lower states of the perfect supercell, in the DFT code (256 atoms): 63 s on 8 vCPUs (AMD EPYC).", "PBEsol relaxation and search for lower states, in the DFT code (257 atoms): 136 s on 8 vCPUs (AMD EPYC 9755).", "PBEsol saddle search and search for lower states, in the DFT code (257 atoms): 1,514 s on 8 vCPUs (AMD EPYC 9755).", "DD-r²SCAN relaxation and search for lower states of the perfect supercell, in the DFT code (256 atoms): 29 s on one H200.", "DD-r²SCAN relaxation and search for lower states, in the DFT code (257 atoms): 45 s on one H100.", "DD-r²SCAN saddle search and search for lower states, in the DFT code (257 atoms): 74 s on one H100."]}